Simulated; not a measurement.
{"formula": "Ba2SrGe2", "space_group": "C2/c", "property": "electric field gradients and quadrupole couplings", "method": {"name": "r²SCAN", "program": "dft", "known_error": "In our tests on 74 crystals, 83 quadrupole couplings of various elements lay typically 10% from the measured ones, and within 25% four times in five, though small ones can be far off."}, "notes": ["The gradients are for atoms at rest. Vzz is the tensor's principal value of largest size. A coupling is the size of eQVzz/h, for the isotope's tabulated quadrupole moment Q (Stone, IAEA, INDC(NDS)-0833, 2021)."], "caution": "Some of these results are doubtful; see the notes after them.", "structure": {"cell": {"a": 12.348, "b": 7.148, "c": 8.596, "beta": 100.92}, "sites": [["Ba", "8f", 0.1573, 0.1209, 0.1472], ["Sr", "4e", 0, 0.5611, 0.25], ["Ge", "8f", 0.1574, 0.3271, 0.5167]], "relaxed_in": "r²SCAN", "starting_structure": "a calculated one from the Alexandria database"}, "values": {"sites": {"Ba": {"Vzz_1e21_V_per_m2": 10.9, "asymmetry": 0.77, "Vzz_axis": "at 69° to its shortest bond (to Ge)", "isotope": "137Ba", "quadrupole_coupling_size_MHz": 62.2, "highest_NQR_line_MHz": 34.1}, "Sr": {"Vzz_1e21_V_per_m2": 4.71, "asymmetry": 0.97, "isotope": "87Sr", "quadrupole_coupling_size_MHz": 34.7, "highest_NQR_line_MHz": 5.32}, "Ge": {"Vzz_1e21_V_per_m2": 8.42, "asymmetry": 0.93, "isotope": "73Ge", "quadrupole_coupling_size_MHz": 39.9, "highest_NQR_line_MHz": 6.16}}}, "ground_state": {"method": "r²SCAN", "program": "dft", "energy_above_hull_meV_per_atom": 65, "magnetic_order": "none"}, "notes_on_the_results": {"notes": ["At Sr and Ge, a coarser mesh of k-points may change the gradient by up to a quarter, or by 0.04 × 10²¹ V/m² where it is small.", "Where the asymmetry is near 1, Vzz's sign and axis say little.", "The remaining notes are on the crystal's structure and ground state.", "The ground state's bands, in r²SCAN, touch or overlap only slightly, and that functional can close a real gap."]}, "run_times": {"this_property": ["r²SCAN single point with electric field gradients, 2 runs (10 atoms): 26 s (540 k-points) and 57 s (1,080 k-points) on 16 vCPUs (AMD EPYC)."]}}